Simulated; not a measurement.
{"material": "amorphous Ta₇₁Si₂₄Al₅ oxide", "nominal_atomic_percent": {"Al": 1.5, "O": 69.97, "Si": 7.21, "Ta": 21.32}, "how_its_cells_were_made": "The learned potential PET-MAD-S 1.6 cooled 6 melts of about 101 atoms (starting temperature 4100 to 4500 K) at 91 to 99 K/ps, with its pressure corrected to DFT's, to 45% of their starting temperature, and then to 300 K in a few ps. VASP, in r²SCAN+rVV10 without spin, then relaxed each glass's atoms and volume at 0 K. Springs kept the hot anions from pairing. So fast a quench leaves more disorder than a real glass has, and the composition may really crystallise or unmix.", "cell": "Number 1 of 6. One cell's values scatter about the glass's.", "atoms_in_the_cell": {"Al": 1, "O": 68, "Si": 7, "Ta": 21}, "structure": {"method": "A learned potential's quench, last relaxed in r²SCAN+rVV10 by our DFT code.", "cubic_cell_side_angstrom": 11.339, "positions_angstrom": {"Al": [[0.51, 3.05, 8.07]], "O": [[5.18, 3.3, 1.2], [8.67, 7.8, 3.83], [3.91, 0.01, 2.54], [0.13, 10.82, 0.86], [4.18, 0.75, 9.09], [8.1, 10.02, 10.68], [1.4, 7.52, 1.44], [2.96, 9.83, 8.57], [6.21, 9.42, 4.88], [7.99, 2.71, 1.28], [8.52, 4.83, 5.36], [6.32, 3.91, 3.63], [6.91, 1.34, 4.19], [7.7, 4.49, 7.88], [10.56, 11.12, 5.46], [4.43, 8.0, 7.11], [8.15, 5.25, 2.66], [9.48, 1.64, 7.66], [10.6, 6.28, 3.05], [6.76, 9.14, 7.42], [2.88, 6.67, 10.5], [2.02, 0.84, 10.91], [9.99, 5.05, 0.78], [10.33, 3.7, 3.04], [6.73, 5.18, 0.07], [7.11, 0.46, 9.01], [0.78, 9.84, 6.99], [3.24, 3.97, 10.41], [4.01, 2.15, 4.39], [2.28, 8.68, 5.4], [9.22, 2.26, 5.18], [8.3, 10.29, 3.37], [5.86, 2.92, 9.13], [2.2, 9.34, 11.01], [8.06, 10.98, 5.97], [3.77, 5.63, 1.69], [6.65, 6.74, 6.3], [5.54, 0.02, 6.61], [4.48, 10.61, 0.08], [0.71, 1.51, 7.28], [7.58, 7.83, 1.02], [6.01, 9.79, 2.05], [4.42, 5.27, 8.31], [1.47, 4.45, 1.11], [6.15, 7.09, 8.95], [2.86, 2.26, 1.69], [3.59, 8.85, 1.95], [0.74, 5.31, 9.94], [0.16, 2.72, 9.86], [9.36, 10.48, 8.42], [9.43, 0.82, 10.49], [5.07, 7.66, 0.14], [1.95, 4.01, 7.96], [1.87, 11.14, 4.23], [0.28, 11.28, 9.26], [8.45, 7.24, 10.08], [11.2, 8.72, 3.95], [5.68, 4.52, 5.73], [2.01, 6.93, 7.92], [7.0, 2.45, 6.66], [0.99, 2.08, 3.41], [11.16, 2.33, 0.98], [9.94, 1.03, 2.95], [6.28, 7.02, 3.56], [10.83, 8.5, 10.52], [4.71, 2.61, 6.89], [10.13, 8.47, 1.64], [10.56, 4.01, 7.37]], "Si": [[10.12, 7.82, 3.16], [6.01, 7.7, 7.44], [10.93, 2.26, 2.63], [6.66, 10.24, 6.23], [8.49, 11.18, 9.57], [4.5, 10.14, 1.65], [9.76, 5.06, 2.42]], "Ta": [[8.73, 0.58, 4.39], [0.8, 9.9, 5.07], [0.12, 4.2, 11.25], [2.61, 5.37, 9.0], [6.62, 6.91, 10.81], [5.85, 4.15, 7.74], [5.65, 1.28, 8.12], [0.61, 9.0, 0.56], [3.27, 7.25, 0.88], [7.04, 8.84, 3.31], [6.98, 5.63, 4.7], [6.89, 3.98, 1.65], [3.4, 3.88, 0.88], [11.31, 0.89, 10.82], [10.73, 0.19, 7.44], [9.01, 8.51, 11.25], [3.12, 10.92, 10.16], [8.95, 3.37, 6.74], [2.75, 1.3, 3.31], [2.63, 8.53, 7.26], [5.77, 2.59, 5.05]]}}, "density": {"method": "The volume that VASP's r²SCAN+rVV10 gave after the learned potential's quench.", "known_error": "It was 4% from the measured density (root mean square) in 45 oxide glasses and dense films.", "g_per_cm3": 5.82}, "thermal_conductivity": {"method": "Calculated by the harmonic theory of Allen and Feldman, in r²SCAN+rVV10 without spin, by our plane-wave PAW DFT code. That relaxed the cell's atoms again at its volume, to 0.003 eV/Å, and found its force constants by perturbation theory, at 500 eV and Γ. They were interpolated to 4×4×4 wavevectors, with the long-ranged forces of the Born charges. A mode's diffusivity sums its couplings to the others by the heat flux, and we gave that sum's delta function a Gaussian's standard deviation of 1.3 meV, which is four spacings of the lower half of the modes. The modes have Bose–Einstein statistics, and the structure is frozen at every temperature. Anharmonicity, the long free paths of sound waves, any electrons' heat and a film's interfaces are left out.", "known_error": "It usually reads low, and it failed its check on films. For about 55 bulk oxide glasses at room temperature, it gave a median 0.8 of the measured value, and 0.65 to 1.1 for eight in ten. About a quarter of those were measured as diffusivities, which we multiplied by our own heat capacities. For 19 oxide and nitride films the median was 0.8 too, but that range was 0.5 to 1.6, and it predicted the changes between one laboratory's films no better than assuming none. In–Zn and In–Ga–Zn oxides read 0.45 to 0.75, and no oxide of Hf or Zr could be checked. Other temperatures are nearly unchecked, and the cold values can be much lower still, as Si₃N₄'s was at 100 K.", "at_300_k_w_per_m_k": 0.562, "along_x_y_and_z_at_300_k_w_per_m_k": [0.582, 0.611, 0.493], "by_temperature_w_per_m_k": {"100 K": 0.3, "150 K": 0.397, "200 K": 0.467, "250 K": 0.52, "300 K": 0.562, "400 K": 0.621, "500 K": 0.657, "600 K": 0.681}}, "dielectric_response": {"method": "Perturbation theory in r²SCAN+rVV10 by our DFT code, on a shifted 2×2×2 mesh, with the ions' part from the harmonic modes at Γ. One soft mode can dominate that part in a cell.", "known_error": "These weren't themselves checked against measurements. In 356 oxide cells both constants were a median 2% above those of a method in VASP, whose static constant erred by about 25% against measured oxides. That one was 1.6 to 1.8 times too high for five of nine films with much La or Zr, and only 0.4 to 0.6 of the four highest measured constants, those of Nb₂O₅, SrTa₂O₆, LaLuO₃ and a bismuth borate.", "electronic_dielectric_constant": 3.42, "static_dielectric_constant": 12.7, "mean_born_charges_e": {"Al": 3.07, "O": -2.17, "Si": 3.95, "Ta": 5.57}}, "run_times": ["r²SCAN+rVV10 relaxation, perturbation theory with a field and Allen–Feldman sums in our DFT code (97 atoms): 548 s on 16 vCPUs (AMD EPYC)."]}